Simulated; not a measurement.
{"formula": "Ca2Ir2Zn3Sn", "space_group": "Cm", "property": "Mössbauer parameters", "of": {"nucleus": "119Sn"}, "method": {"name": "r²SCAN", "program": "dft", "known_error": "In our tests its isomer shifts missed 27 measured ones by 0.12 mm/s on average, and its splittings were typically a quarter off, and too large for tin(II)."}, "notes": ["The parameters are for atoms at rest. Velocities are for the γ ray of 23.87 keV. The splitting has the sign of eQVzz, for the excited level's tabulated quadrupole moment Q of −132 mb (Stone, IAEA, INDC(NDS)-0833, 2021).", "The isomer shift is against CaSnO₃ or SnO₂, from the density at the nucleus by a straight line that is fitted to the measured shifts of 27 sites. How well it ranks similar crystals hasn't been tested.", "Spin–orbit coupling is left out, which can move the gradients at and beside Ir and Sn. In our tests it moved some heavy elements' by next to nothing, and Bi's in Bi₂Se₃ by over half."], "structure": {"cell": {"a": 10.443, "b": 4.149, "c": 7.394, "beta": 89.4}, "sites": [["Ca", "2a", 0, 0, 0], ["Ca", "2a", 0.1257, 0, 0.5175], ["Ir", "2a", 0.2787, 0, 0.0182], ["Ir", "2a", 0.8421, 0, 0.5163], ["Zn", "2a", 0.3877, 0, 0.713], ["Zn", "2a", 0.7106, 0, 0.206], ["Zn", "2a", 0.7279, 0, 0.8274], ["Sn", "2a", 0.4184, 0, 0.3173]], "relaxed_in": "r²SCAN", "starting_structure": "a calculated one from the Open Quantum Materials Database"}, "values": {"sites": {"Sn": {"isomer_shift_mm_per_s": 1.8, "quadrupole_splitting_mm_per_s": -0.57, "Vzz_1e21_V_per_m2": 6.33, "asymmetry": 0.77, "Vzz_axis": "at 61° to its shortest bond (to Ir)"}}}, "ground_state": {"method": "r²SCAN", "program": "dft", "energy_above_hull_meV_per_atom": 66, "magnetic_order": "none"}, "notes_on_the_results": {"notes": ["By Löwdin's projections, Sn's valence shell holds 1.49 s and 3.10 p electrons, of which the p orbital along the axis of Vzz holds 1.09 electrons, and the two across it 1.01 each on average. These counts move charge from anions to cations, so they compare only between sites with like neighbours, and to about 0.03 electron. In our tests an imbalance of under 0.2 electron followed the gradient poorly. In a few test crystals an s electron was worth about +3.6 mm/s of shift, and a p electron −0.4."]}, "run_times": {"this_property": ["r²SCAN single point with electric field gradients, 2 runs (8 atoms): 37 s (1,296 k-points) and 64 s (2,520 k-points) on 16 vCPUs (AMD EPYC).", "r²SCAN single point (8 atoms, 540 k-points): 25 s on 16 vCPUs (AMD EPYC).", "Together these used 34 vCPU-minutes."]}}